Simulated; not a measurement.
{"formula": "HfB2", "space_group": "P6/mmm", "property": "the elastic constants, and the bulk, shear and Young's moduli, in HSE06+D3", "method": {"name": "small strains in HSE06, starting from the crystal as relaxed in HSE06+D3", "program": "dft", "run_in": "HSE06+D3", "as_run": ["The DFT code strained the relaxed crystal in HSE06+D3. Its stresses are corrected for a coarse k-mesh by runs of r²SCAN+rVV10. r²SCAN has next to no gap there, so that correction is rough."], "in_general": "The crystal is relaxed in HSE06, with D3 dispersion if its ground state is in HSE06+D3 or has layers, chains or molecules, and strained slightly along each independent direction, in its magnetic order. Each cell's atoms are relaxed on a coarse k-mesh, and r²SCAN's change of stress on a fine one corrects for that, except in magnetic, correlated or nearly gapless insulators. The moduli are Hill's means at 0 K. The DFT code relaxes the crystal and each strained cell's atoms, and gives the stresses. Our own scripts combine them and fit the constants."}, "caution": "Some of these results are doubtful; see the notes after them.", "values": {"bulk_modulus_in_HSE06+D3_in_GPa": 276, "shear_modulus_in_HSE06+D3_in_GPa": 285, "Young's_modulus_in_HSE06+D3_in_GPa": 636}, "structure": {"cell": {"a": 3.105, "c": 3.437}, "sites": [["Hf", "1a", 0, 0, 0], ["B", "2d", "1/3", "2/3", 0.5]], "relaxed_in": "HSE06+D3", "starting_structure": "a measured one from the Crystallography Open Database"}, "notes_on_the_results": {"notes": ["The DFT code strained the relaxed crystal in HSE06+D3. Its stresses are corrected for a coarse k-mesh by runs of r²SCAN+rVV10. r²SCAN has next to no gap there, so that correction is rough.", "Elastic constants in GPa (atoms relaxed under strains of about 2%, x along a and y in the plane of a and b): C₁₁ = 680, C₁₂ = 59.7, C₁₃ = 127, C₃₃ = 510, C₄₄ = 306.", "A polycrystal, by Hill's mean: bulk modulus 276 GPa, shear modulus 285 GPa, Young's modulus 636 GPa, Poisson's ratio 0.12.", "With 1,210 k-points on the coarse mesh in place of 900, the bulk and shear moduli are 276 and 284 GPa, and single strains' stiffnesses move by up to 1%.", "Held at the hybrid's lattice and not its own, and with its atoms relaxed, r²SCAN+rVV10 gives a bulk modulus of 288 GPa and a shear modulus of 275 GPa."], "on_the_method": {"caveats": ["With 1,210 k-points on the coarse mesh in place of 900, the bulk and shear moduli are 276 and 284 GPa, and single strains' stiffnesses move by up to 1%."]}}, "run_times": {"this_calculation": ["r²SCAN+rVV10 relaxation in a fixed cell for the elastic constants, 5 runs (3 atoms, 12,096 k-points): from 3 s (1 step) to 37 s (3 steps) on 16 vCPUs (AMD EPYC), summing to 81 s.", "HSE06+D3 relaxation in a fixed cell for the elastic constants, 4 runs (3 atoms, 900 k-points): from 16 s (1 step) to 80 s (2 steps) on 16 vCPUs (AMD EPYC), summing to 3.2 min.", "r²SCAN+rVV10 single point for the elastic constants, 10 runs (3 atoms): from 2 s (1,210 k-points) to 7 s (12,096 k-points) on 4 vCPUs (AMD EPYC), summing to 42 s.", "r²SCAN+rVV10 single point for the elastic constants, 2 runs (3 atoms, 12,096 k-points): 9 to 14 s each on 16 vCPUs (AMD EPYC).", "HSE06+D3 single point for the elastic constants, 4 runs (3 atoms, 1,210 k-points): 25 s to 2.4 min each on 16 vCPUs (AMD EPYC), summing to 4.5 min.", "Together these used 2.6 vCPU-hours."]}}